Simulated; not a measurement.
{"title": "PHC(CH₃)₃* → PC(CH₃)₃* + H*, at the two atoms of one dimer (Ge–PHC(CH₃)₃ and Ge–H) on Si(001)-2×1, with its top layer of Ge", "sort": "decomposition of an adsorbed fragment", "process": "epitaxy on Si from the vapour, or its doping, pretreatment or contamination", "equation": "PHC(CH₃)₃* → PC(CH₃)₃* + H*", "surface": "Si(001)-2×1, with its top layer of Ge: rows of dimers, eight to a cell. It is clean but for the reacting site. The site is the two atoms of one dimer (Ge and Ge), of which the first bears PHC(CH₃)₃ and the second H. In the equation, * marks a group on the surface.", "series": [{"series": "decomposition of an adsorbed fragment, as the reaction changes (crystal: Si; face: (001)-2×1; cover of the other sites: none; site: the two atoms of one dimer; other atom's group: H; top layers: with its top layer of Ge)", "what_changes": "the reaction", "here": "PHC(CH₃)₃* → PC(CH₃)₃* + H*, at the two atoms of one dimer (Ge–PHC(CH₃)₃ and Ge–H)"}, {"series": "decomposition of an adsorbed fragment, as the top layers change (reaction: PHC(CH₃)₃* → PC(CH₃)₃* + H*; crystal: Si; face: (001)-2×1; cover of the other sites: none; site: the two atoms of one dimer; other atom's group: H)", "what_changes": "the top layers", "here": "with its top layer of Ge, at the two atoms of one dimer (Ge–PHC(CH₃)₃ and Ge–H)"}], "method": {"slab": "The slab has 7 atomic layers, and was built at the bulk's r²SCAN+rVV10 lattice constants. Its lowest two layers are held, as is the underside's ending of H. The top's reconstruction and cover were chosen, and weren't tested against others. For this record DFT relaxed all but the 64 held atoms of the slab's 160 (Ge₁₆Si₉₆PC₄H₄₃), in a periodic cell of 15.37 by 15.37 Å at 90° (2.36 nm²) that is 27.5 Å high.", "dft": "Plane-wave PAW DFT in our DFT code, with a cutoff of 510 eV (around which the plane waves fade out), the single k-point (0.25, 0.25), Gaussian smearing of 0.02 eV and a dipole correction. Structures were converged on r²SCAN+rVV10's own forces, to 0.03 eV/Å unless a doubt says otherwise, by our optimiser, in which a learned potential only chooses the next point. Each energy is then a single point with a search for lower electronic states, magnetic ones included. The values in HSE06-D3(BJ), rev-vdW-DF2 and RPBE are such single points on r²SCAN+rVV10's structures, and not those methods' own minima or saddles. RPBE has no dispersion term, so can put a state that dispersion binds, as it does a large adsorbed molecule, far too high.", "search": "Paths were searched with the potential PET-MAD (PET-MAD-S 1.6, learned from r²SCAN without spin), with D3(BJ) added. From 16 choices of reacting atoms it relaxed 112 poses with the bonds half made, tried to climb from 17 of them to saddles, and drove the bonds from 10 other starts, and found 10 paths, repeats included. The choices were of these sorts: the group's H moves to a surface Ge atom that is two bonds from its site, and its P atom bonds to a surface Ge atom that is bonded to its site; the group's H moves to a surface Ge atom that is two bonds from its site, and its P atom bonds to a surface Ge atom that is two bonds from its site; the group's H moves to a surface Ge atom that is two bonds from its site, and its P atom bonds to a surface Ge atom that is three or more bonds from its site; the group's H moves to a surface Ge atom that is three or more bonds from its site, and its P atom bonds to a surface Ge atom that is bonded to its site; the group's H moves to a surface Ge atom that is three or more bonds from its site, and its P atom bonds to a surface Ge atom that is two bonds from its site; the group's H moves to a surface Ge atom that is three or more bonds from its site, and its P atom bonds to a surface Ge atom that is three or more bonds from its site. 2 of the lowest paths were then tried in DFT. The record gives one that runs downhill from the gas if there is one, and otherwise the lowest, preferring those without side reactions. Each saddle has a negative curvature in DFT, and was followed down on both sides. A lower path, or another reaction altogether, may exist.", "zero_point_terms": "They are harmonic, from the vibrations of 10 atoms at and around the reacting bonds, with all the others held. Each is for r²SCAN+rVV10's own states, and needn't suit a method whose value is between others.", "warnings": "The optimiser's points go through the program's interface for dynamics, which can warn of a trajectory's energy whenever the search jumps to an unrelated structure. A real change of electronic state at a given structure shows against its single point, and is then listed as a doubt."}, "known_errors": ["This sort of step missed our check against measurements. Against a barrier that we estimated from the measured lifetime of SiH₃ on Si(001) and an assumed prefactor, with zero-point terms added and the lowest of our mechanisms, r²SCAN+rVV10 was 0.34 eV too low (36% of its size). On the same structures the error was 0.34 eV (37%) in HSE06-D3(BJ), 0.53 eV (56%) in rev-vdW-DF2, 0.40 eV (43%) in RPBE.", "In 94 random steps of this kind, a second search with two to four times the tries found a path more than 0.1 eV lower, or one with no barrier, in 6, where barriers averaged 1.0 eV. Six slower ones hadn't ended, and neither search can find a mechanism that wasn't among its routes.", "On our structures, mostly of non-metals, VASP's single points repeated 133 of r²SCAN+rVV10's barriers to 0.008 eV on average (1% of their mean size), and 159 reaction energies to 0.012 eV (1%). A finer k-mesh moved such values by under 0.01 eV on average (under 1%), and by 0.17 eV at most.", "Energies are electronic ones, extrapolated to no smearing, with no zero-point, thermal or entropy terms and no spin–orbit coupling. They hold for this slab and coverage, and the slab's size wasn't varied for this case."], "reacting_bonds": {"site_and_mechanism": "the group's H moves to a surface Ge atom that is three or more bonds from its site, and its P atom bonds to a surface Ge atom that is two bonds from its site", "bonds_to_form": ["H160–Ge8", "P146–Ge7"], "bonds_to_break": ["P146–H160"]}, "outcome": "Two saddles were found on the path.", "values": [{"quantity": "barrier", "definition": "The energy of saddle 2 less that of the surface before the step. It's the path's largest rise from a minimum to a later saddle.", "eV": {"r²SCAN+rVV10": 1.31, "HSE06-D3(BJ)": 1.47, "rev-vdW-DF2": 1.29, "RPBE": 1.2}, "agreement": "The slab's 3 methods with dispersion span 0.18 eV, or 14% of r²SCAN+rVV10's value.", "zero_point_term_to_add_eV": {"r²SCAN+rVV10": -0.1}}, {"quantity": "reverse barrier", "definition": "The energy of saddle 2 less that of the path's end. It's the largest such rise on the way back from the path's end.", "eV": {"r²SCAN+rVV10": 1.13, "HSE06-D3(BJ)": 1.21, "rev-vdW-DF2": 1.01, "RPBE": 0.87}, "agreement": "The slab's 3 methods with dispersion span 0.20 eV, or 18% of r²SCAN+rVV10's value.", "zero_point_term_to_add_eV": {"r²SCAN+rVV10": -0.08}}, {"quantity": "reaction energy", "definition": "The energy of the path's end less that of the surface before the step. It's negative where the step releases energy. The product is the minimum in which this path ends, and may not be the lowest.", "eV": {"r²SCAN+rVV10": 0.18, "HSE06-D3(BJ)": 0.27, "rev-vdW-DF2": 0.28, "RPBE": 0.33}, "agreement": "The slab's 3 methods with dispersion agree on the sign, and span 0.10 eV, or 56% of r²SCAN+rVV10's value. RPBE, without dispersion, has the same sign as r²SCAN+rVV10.", "zero_point_term_to_add_eV": {"r²SCAN+rVV10": -0.02}}, {"quantity": "reaction energy to the lowest product found", "definition": "The same equation's energy, to the lowest product of a separate search over sites and conformers, which was built by rule and relaxed by DFT. No path to that product was calculated. This case's series take this value. Its route or site, before it relaxed: the group's P atom bridges to a Ge atom of the next dimer along the row, and what it loses takes that dimer's other atom. In it Ge15 is bonded to Si27, P146, Si31 and Ge16; Ge16 is bonded to H160, Si28, Si32 and Ge15; P146 is bonded to C147, Ge11 and Ge15; H160 is bonded to Ge16.", "eV": {"r²SCAN+rVV10": -0.06, "HSE06-D3(BJ)": 0.01, "rev-vdW-DF2": 0.05, "RPBE": -0.09}, "agreement": "The slab's 3 methods with dispersion disagree on the sign, and span 0.11 eV. RPBE, without dispersion, has the same sign as r²SCAN+rVV10."}], "rate_constants": {"about": "log₁₀ of rates in s⁻¹ over one saddle at one site, by harmonic transition-state theory. Each takes its method's energies, and r²SCAN+rVV10's quantum vibrations of the atoms that the zero-point terms cover, with those under 50 cm⁻¹ raised to that. The spread is that of the methods with dispersion. It isn't the whole error, since tunnelling, other paths, anharmonic motion and the other atoms' entropy are left out. None is given where a barrier is too low for the theory, or from a molecule that the method binds by under 3kT. They haven't been checked against measurements, and aren't rates of growth or etching.", "tables": [{"of": "From the surface before the step over saddle 2.", "rates": [{"celsius": 400, "log10_per_second": {"r²SCAN+rVV10": 3.6, "HSE06-D3(BJ)": 2.4, "rev-vdW-DF2": 3.7, "RPBE": 4.4}, "spread_in_decades": 1.3}, {"celsius": 600, "log10_per_second": {"r²SCAN+rVV10": 5.7, "HSE06-D3(BJ)": 4.8, "rev-vdW-DF2": 5.8, "RPBE": 6.3}, "spread_in_decades": 1.0}, {"celsius": 800, "log10_per_second": {"r²SCAN+rVV10": 7.1, "HSE06-D3(BJ)": 6.3, "rev-vdW-DF2": 7.1, "RPBE": 7.6}, "spread_in_decades": 0.8}, {"celsius": 1000, "log10_per_second": {"r²SCAN+rVV10": 8.0, "HSE06-D3(BJ)": 7.3, "rev-vdW-DF2": 8.0, "RPBE": 8.4}, "spread_in_decades": 0.7}]}, {"of": "Backwards from the path's end over saddle 2.", "rates": [{"celsius": 400, "log10_per_second": {"r²SCAN+rVV10": 5.1, "HSE06-D3(BJ)": 4.5, "rev-vdW-DF2": 6.0, "RPBE": 7.1}, "spread_in_decades": 1.5}, {"celsius": 600, "log10_per_second": {"r²SCAN+rVV10": 7.0, "HSE06-D3(BJ)": 6.5, "rev-vdW-DF2": 7.6, "RPBE": 8.5}, "spread_in_decades": 1.1}, {"celsius": 800, "log10_per_second": {"r²SCAN+rVV10": 8.1, "HSE06-D3(BJ)": 7.8, "rev-vdW-DF2": 8.7, "RPBE": 9.4}, "spread_in_decades": 0.9}, {"celsius": 1000, "log10_per_second": {"r²SCAN+rVV10": 8.9, "HSE06-D3(BJ)": 8.7, "rev-vdW-DF2": 9.4, "RPBE": 10.0}, "spread_in_decades": 0.7}]}]}, "notes": ["HSE06-D3(BJ)'s values are less sure, since the program warned of saddle 1 (dispersion reference change)."], "states": {"about": "All of these are r²SCAN+rVV10's, unless a key names another method. An atom's number is its place in the cell, and a bonded neighbour is any atom within about 1.3 times the sum of the covalent radii, which at a saddle can be a mere contact. Energies count from the surface before the step, with any arriving gas far away. An imaginary wavenumber is from DFT's curvature along a direction that the optimiser's model gave, so its size is a lower limit. Stiff vibrations are the harmonic ones above 1300 cm⁻¹, of the atoms around the reacting bonds alone. Bader's charges are left out where their basins were doubtful, and on a slab with covalent bonds between like atoms, where their signs can mislead. Löwdin's are on another scale, and are too positive by the electrons that their orbitals miss, as their mean shows. A slab's gap and edges are those of the whole thin slab at its k-points, surface states and underside included, so they aren't the material's own. Those points omit Γ, so they can overstate even the slab's gap, and serve only to compare states. The dipole is the whole cell's, and is positive where its positive end is on top.", "in_order": [{"state": "the surface before the step", "is": "a minimum", "energy_eV": 0.0, "lengths_Å": {"H160–Ge8": 4.4, "P146–Ge7": 5.01, "P146–H160": 1.42}, "stiff_vibrations_per_cm": [2353], "bonded_neighbours_Å": {"Ge7": "Si19 2.36, Si23 2.37, Ge8 2.50", "Ge8": "Si20 2.45, Si24 2.46, Ge7 2.50", "P146": "H160 1.42, C147 1.88, Ge11 2.32", "H160": "P146 1.42"}, "loewdin_charges_e": {"Ge7": 0.18, "Ge8": -0.16, "P146": 0.18, "H160": 0.02, "mean of all atoms": 0.04}, "gap_eV": {"r²SCAN+rVV10": 0.9, "HSE06-D3(BJ)": 1.31}, "band_edges_from_the_vacuum_eV": {"r²SCAN+rVV10": {"highest_filled": -5.19, "lowest_empty": -4.29}, "HSE06-D3(BJ)": {"highest_filled": -5.37, "lowest_empty": -4.06}}, "dipole_e_Å": 0.13}, {"state": "the path's start", "is": "a minimum", "energy_eV": 0.01, "lengths_Å": {"H160–Ge8": 5.69, "P146–Ge7": 4.53, "P146–H160": 1.42}}, {"state": "saddle 1", "is": "a saddle", "energy_eV": 0.3, "lengths_Å": {"H160–Ge8": 3.9, "P146–Ge7": 3.04, "P146–H160": 1.42}, "angles_deg": {"P146–H160–Ge8": 87, "H160–P146–Ge7": 111}, "imaginary_wavenumber_per_cm": 34, "stiff_vibrations_per_cm": [2366], "bonded_neighbours_Å": {"Ge7": "Si23 2.38, Si19 2.43, Ge8 2.56", "Ge8": "Si24 2.45, Si20 2.46, Ge7 2.56", "P146": "H160 1.42, C147 1.88, Ge11 2.37", "H160": "P146 1.42"}, "loewdin_charges_e": {"Ge7": 0.13, "Ge8": -0.17, "P146": 0.29, "H160": 0.03, "mean of all atoms": 0.04}, "gap_eV": {"r²SCAN+rVV10": 0.9, "HSE06-D3(BJ)": 1.31}, "dipole_e_Å": 0.4}, {"state": "intermediate 1", "is": "a minimum", "energy_eV": 0.24, "lengths_Å": {"H160–Ge8": 3.45, "P146–Ge7": 2.55, "P146–H160": 1.42}}, {"state": "saddle 2", "is": "a saddle", "energy_eV": 1.31, "lengths_Å": {"H160–Ge8": 1.8, "P146–Ge7": 2.4, "P146–H160": 1.86}, "angles_deg": {"P146–H160–Ge8": 120, "H160–P146–Ge7": 78}, "imaginary_wavenumber_per_cm": 970, "bonded_neighbours_Å": {"Ge7": "Si23 2.35, Si19 2.42, P146 2.40, Ge8 2.49", "Ge8": "H160 1.80, Si24 2.41, Si20 2.42, Ge7 2.49", "P146": "C147 1.87, Ge7 2.40, Ge11 2.47", "H160": "Ge8 1.80"}, "loewdin_charges_e": {"Ge7": -0.04, "Ge8": -0.1, "P146": 0.3, "H160": 0.02, "mean of all atoms": 0.04}, "gap_eV": {"r²SCAN+rVV10": 0.74, "HSE06-D3(BJ)": 1.1}, "dipole_e_Å": 0.44}, {"state": "the path's end", "is": "a minimum", "energy_eV": 0.18, "lengths_Å": {"H160–Ge8": 1.54, "P146–Ge7": 2.48, "P146–H160": 3.68}, "stiff_vibrations_per_cm": [2066], "bonded_neighbours_Å": {"Ge7": "Si23 2.37, Si19 2.49, P146 2.48, Ge8 2.50", "Ge8": "H160 1.54, Si24 2.38, Si20 2.38, Ge7 2.50", "P146": "C147 1.88, Ge11 2.44, Ge7 2.48", "H160": "Ge8 1.54"}, "loewdin_charges_e": {"Ge7": -0.02, "Ge8": 0.06, "P146": 0.16, "H160": -0.01, "mean of all atoms": 0.04}, "gap_eV": {"r²SCAN+rVV10": 0.84, "HSE06-D3(BJ)": 1.26}, "dipole_e_Å": 0.2}]}, "structures": {"about": "Positions in Å of the reacting groups and the atoms that hold them, with the vacuum along +z. The slab is periodic in its plane, so two bonded atoms may be printed a cell apart. The minima and saddles are r²SCAN+rVV10's.", "the path's start": "Ge7 8.69 3.82 14.64; Ge8 11.07 3.86 15.41; Ge11 8.47 7.70 15.07; Si19 7.77 1.80 13.81; Si20 11.47 2.05 13.80; Si23 7.78 5.82 13.76; Si24 11.44 5.67 13.79; P146 8.03 7.40 17.33; C147 6.33 8.12 17.70; H160 8.81 8.53 17.74", "saddle 1": "Ge7 8.60 3.95 14.81; Ge8 11.07 3.91 15.43; Ge11 8.48 7.54 14.96; Si19 7.75 1.87 13.90; Si20 11.45 2.09 13.83; Si23 7.84 5.79 13.51; Si24 11.46 5.66 13.75; P146 7.96 6.15 16.81; C147 6.59 6.85 17.88; H160 9.06 6.38 17.68", "saddle 2": "Ge7 8.33 3.97 14.85; Ge8 10.80 3.92 15.16; Ge11 8.49 7.44 15.02; Si19 7.75 1.82 13.90; Si20 11.48 2.01 13.84; Si23 7.83 5.78 13.44; Si24 11.45 5.73 13.71; P146 8.54 5.57 16.63; C147 7.40 5.55 18.12; H160 10.22 4.78 16.63", "the path's end": "Ge7 8.34 4.07 15.08; Ge8 10.83 3.91 15.01; Ge11 8.47 7.44 15.06; Si19 7.76 1.92 13.95; Si20 11.44 1.97 13.76; Si23 7.86 5.76 13.49; Si24 11.48 5.77 13.68; P146 8.30 5.80 16.86; C147 6.61 5.98 17.66; H160 11.44 3.93 16.42"}, "run_times": ["relaxations with the learned potential PET-MAD and D3(BJ) (160 atoms): 66 s on 8 vCPUs (Intel Xeon).", "r²SCAN+rVV10 relaxation in our DFT code, with the learned potential PET-MAD choosing the steps, 8 runs (160 atoms): 75 to 1,366 s each on 16 vCPUs (AMD EPYC, Intel Xeon).", "r²SCAN+rVV10 single point in our DFT code, with a search for lower electronic states, 13 runs (160 atoms): 127 to 389 s each on 16 vCPUs (AMD EPYC, Intel Xeon, Intel Xeon 6975P-C).", "search for the step's paths with the learned potential PET-MAD and D3(BJ) (160 atoms): 3,034 s on 16 vCPUs (Intel Xeon).", "r²SCAN+rVV10 search for saddles and their ends in our DFT code, with the learned potential PET-MAD choosing the steps (160 atoms): 1,915 s on 16 vCPUs (AMD EPYC).", "rev-vdW-DF2 single point in our DFT code, with a search for lower electronic states, 2 runs (160 atoms): 182 to 198 s each on 16 vCPUs (AMD EPYC, Intel Xeon).", "RPBE single point in our DFT code, with a search for lower electronic states, 2 runs (160 atoms): 69 to 187 s each on 16 vCPUs (AMD EPYC, Intel Xeon).", "HSE06-D3(BJ) single point in our DFT code, with a search for lower electronic states, 2 runs (160 atoms): 26 to 31 s each on one H100.", "rev-vdW-DF2 single points on 3 structures in our DFT code, with a search for lower electronic states (160 atoms): 321 s on 16 vCPUs (AMD EPYC).", "RPBE single points on 3 structures in our DFT code, with a search for lower electronic states (160 atoms): 377 s on 16 vCPUs (AMD EPYC).", "HSE06-D3(BJ) single points on 3 structures in our DFT code, with a search for lower electronic states (160 atoms): 78 s on one H100.", "r²SCAN+rVV10 force constants by finite differences in our DFT code, 4 runs (160 atoms): 930 to 1,551 s each on 16 vCPUs (AMD EPYC).", "search for the lowest product with the learned potential PET-MAD and D3(BJ) (160 atoms): 895 s on 16 vCPUs (Intel Xeon)."]}